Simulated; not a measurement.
{"formula": "SrMnCl6", "space_group": "C2/c", "property": "electric field gradients and quadrupole couplings", "method": {"name": "r²SCAN+U+rVV10 (U = 1.7 eV on Mn)", "program": "dft", "known_error": "In our tests on 74 crystals, none a known magnet or with a U, 83 quadrupole couplings lay typically 10% from the measured ones, but small ones can be far off, and in four salts with nearly degenerate d orbitals Fe's Mössbauer splittings were mostly 1.6 to 3 times too large."}, "notes": ["The gradients are for atoms at rest. Vzz is the tensor's principal value of largest size. A coupling is the size of eQVzz/h, for the isotope's tabulated quadrupole moment Q (Stone, IAEA, INDC(NDS)-0833, 2021). A site's number counts its element's sites in the structure's order.", "The gradients are those of the magnetic state, whose order, uneven filling of the orbitals or slight distortion can give a site a gradient or an asymmetry that the structure's symmetry forbids. Where it makes a site's atoms differ, the largest is given. An NQR line leaves out the hyperfine field of that order, which would split it.", "The remaining notes are on the crystal's structure and ground state.", "In our tests on five chlorides and bromides, the gap in r²SCAN with a U was up to 1.5 eV too narrow.", "r²SCAN+U+rVV10 can choose the wrong magnetic order, or give one to a crystal that really has none."], "values": {"sites": {"Sr": {"Vzz_1e21_V_per_m2": 3.05, "asymmetry": 0.39, "isotope": "87Sr", "quadrupole_coupling_size_MHz": 22.5, "highest_NQR_line_MHz": 3.71}, "Mn": {"Vzz_1e21_V_per_m2": -1.79, "asymmetry": 0.06, "isotope": "55Mn", "quadrupole_coupling_size_MHz": 14.3, "highest_NQR_line_MHz": 4.28}, "Cl1": {"Vzz_1e21_V_per_m2": 19.4, "asymmetry": 0.18, "Vzz_axis": "towards a neighbouring Mn", "isotope": "35Cl", "quadrupole_coupling_size_MHz": 38.3, "highest_NQR_line_MHz": 19.2}, "Cl2": {"Vzz_1e21_V_per_m2": 18.2, "asymmetry": 0.44, "Vzz_axis": "towards a neighbouring Mn", "isotope": "35Cl", "quadrupole_coupling_size_MHz": 36.0, "highest_NQR_line_MHz": 18.6}, "Cl3": {"Vzz_1e21_V_per_m2": 17.4, "asymmetry": 0.25, "Vzz_axis": "towards a neighbouring Mn", "isotope": "35Cl", "quadrupole_coupling_size_MHz": 34.5, "highest_NQR_line_MHz": 17.4}}}, "structure": {"cell": {"a": 9.319, "b": 8.302, "c": 10.053, "beta": 92.13}, "sites": [["Sr", "4e", 0, 0.5297, 0.25], ["Mn", "4c", 0.25, 0.25, 0], ["Cl", "8f", 0.0238, 0.1839, 0.9272], ["Cl", "8f", 0.1874, 0.2224, 0.2176], ["Cl", "8f", 0.1872, 0.4829, 0.5015]], "relaxed_in": "r²SCAN+U+rVV10 (U = 1.7 eV on Mn)", "starting_structure": "a guess, made by putting other elements into another crystal's structure, and relaxing or resizing it with learned potentials"}, "ground_state": {"method": "r²SCAN+U+rVV10", "program": "dft", "energy_above_hull_meV_per_atom": 11, "magnetic_order": "ferromagnetic"}, "notes_on_the_results": {"notes": ["By Löwdin's projections, Cl1's p orbital along the axis of Vzz holds 1.59 electrons, and the two across it 1.89 each on average; Cl2's p orbital along the axis of Vzz holds 1.61 electrons, and the two across it 1.90 each on average; Cl3's p orbital along the axis of Vzz holds 1.61 electrons, and the two across it 1.88 each on average. These counts move charge from anions to cations, so they compare only between sites with like neighbours, and to about 0.03 electron. In our tests such counts followed large changes of a gradient, but not always those of about 10%."]}, "run_times": {"this_property": ["r²SCAN+U+rVV10 single point with electric field gradients (16 atoms, 100 k-points, spin-polarised): 24 s on 16 vCPUs (AMD EPYC).", "r²SCAN+U+rVV10 single point (16 atoms, 100 k-points, spin-polarised): 40 s on 16 vCPUs (Intel Xeon).", "Together these used 17 vCPU-minutes."]}}